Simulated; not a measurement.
{"title": "Co-reactant's ligand exchange, on hydroxylated hexagonal La₂O₃(0001), with 10.0 OH per nm²: first Ti(NMe₂)₄ binds at O–H and loses NMe₂ as HNMe₂; and in this step H₂O replaces the grafted group's NMe₂ with OH, releasing HNMe₂", "sort": "co-reactant's ligand exchange", "process": "Steps of this sort occur in a co-reactant's half-cycle of atomic layer deposition. These molecules and this surface are one of many combinations that were calculated for comparison, and need not be a working process.", "equation": "O–Ti(NMe₂)₃* + H₂O → O–Ti(NMe₂)₂(OH)* + HNMe₂", "notation": "A star marks what is bound to the surface. The atoms before a grafted atom count the surface's hydrogens that its ligands have taken, and it may be bonded to more. NMe₂ is dimethylamido.", "surface": "hydroxylated hexagonal La₂O₃(0001), with 10.0 OH per nm², carrying the product of O–H* + Ti(NMe₂)₄ → O–Ti(NMe₂)₃* + HNMe₂. Its Ti atom is bonded to one O and one OH of the face's own", "molecules": ["Ti(NMe₂)₄, tetrakis(dimethylamido)titanium (TDMAT)", "H₂O, water", "HNMe₂, dimethylamine"], "series": [{"series": "on several surfaces: first Ti(NMe₂)₄ binds at X–H and loses NMe₂ as HNMe₂; and in this step H₂O replaces the grafted group's NMe₂ with OH, releasing HNMe₂", "what_changes": "the surface", "here": "hydroxylated hexagonal La₂O₃(0001), with 10.0 OH per nm²"}, {"series": "on hydroxylated hexagonal La₂O₃(0001), with 10.0 OH per nm²: first M(NMe₂)₄ binds at O–H and loses NMe₂ as HNMe₂; and in this step H₂O replaces the grafted group's NMe₂ with OH, releasing HNMe₂", "what_changes": "the central atom M", "here": "Ti"}, {"series": "on hydroxylated hexagonal La₂O₃(0001), with 10.0 OH per nm²: first TiL₄ binds at O–H and loses L as HL; and in this step H₂O replaces the grafted group's L with OH, releasing HL", "what_changes": "the ligand L", "here": "NMe₂"}], "method": {"slab": "The slab was cut from the bulk crystal, with 2 layers of five planes, of which the lowest is held. Water was split on it, at places that were sought with the learned potential PET-MAD and ranked in r²SCAN+rVV10. Its top layer is an oxyhydroxide, with one OH in twelve buried. Its back is bare and relaxed. The cell has r²SCAN+rVV10's own lattice constants. The ending has many forms. This is the lowest that a search found in this cell, and an adsorbate may bring about a lower one. For this record DFT relaxed all but the 45 held atoms of the slab's 135 (La₃₆TiC₆H₂₉N₃O₆₀), in a periodic cell of 11.79 by 11.79 Å at 120° (1.20 nm²) that is 30 Å high.", "dft": "Plane-wave PAW DFT in our DFT code, with a cutoff of 540 eV (around which the plane waves fade out), the Γ point alone, Gaussian smearing of 0.01 eV and a dipole correction. Each gas is one molecule in a box, at the same cutoff. Structures were converged on r²SCAN+rVV10's own forces, to 0.03 eV/Å unless a doubt says otherwise, by our optimiser, in which a learned potential only chooses the next point. Each energy is then a single point with a search for lower electronic states, magnetic ones included. The values in HSE06-D3(BJ), rev-vdW-DF2, RPBE and ωB97M-V are such single points on r²SCAN+rVV10's structures, and not those methods' own minima or saddles. RPBE has no dispersion term, so can put a state that dispersion binds, as it does a large adsorbed molecule, far too high.", "search": "Paths were searched with the potential PET-MAD (PET-MAD-S 1.6, learned from r²SCAN without spin), with D3(BJ) added. From 11 choices of reacting atoms it relaxed 203 poses with the bonds half made, tried to climb from 32 of them to saddles, and drove the bonds from 20 other starts, and found 37 paths, repeats included. The choices were of these sorts: at the grafted Ti, with the molecule's hydrogen going straight to the NMe₂; at the grafted Ti, with the molecule's proton passed on by an OH bonded to three La; at the grafted Ti, with the molecule's proton passed on by an OH bonded to two La and one Ti. A second learned potential made 173 further searches for saddles and relaxed 200 poses of the adsorbed gas. 5 of the lowest paths were then tried in DFT. The record gives one that runs downhill from the gas if there is one, and otherwise the lowest, preferring those without side reactions. Each saddle has a negative curvature in DFT, and was followed down on both sides. A lower path, or another reaction altogether, may exist. Any barrier between the gas and the path's start wasn't searched for in DFT.", "zero_point_terms": "They are harmonic, from the vibrations of 18 atoms at and around the reacting bonds, with all the others held. Each is for r²SCAN+rVV10's own states, and needn't suit a method whose value is between others.", "warnings": "The optimiser's points go through the program's interface for dynamics, which can warn of a trajectory's energy whenever the search jumps to an unrelated structure. A real change of electronic state at a given structure shows against its single point, and is then listed as a doubt."}, "known_errors": ["This sort of step missed our check against measurements. Against 4 measured apparent activation energies, of silanes with silica's OH and of water with Al–CH₃, with zero-point terms added, r²SCAN+rVV10 was off by 0.27 eV on average (31% of their mean size), and too low in 2. On the same structures the error was 0.26 eV (30%) in HSE06-D3(BJ), 0.28 eV (33%) in rev-vdW-DF2, 0.48 eV (56%) in RPBE. Of 5 differences over 0.3 eV between those cases, r²SCAN+rVV10 had the right sign in 3, and was off by 0.45 eV (55%) on average. One reference was measured in supercritical CO₂, and one is our slope through two measured rates. No barrier of a metal precursor, or on a nitride, was checked. As a rough test of energies, one molecule's ligand exchanges in r²SCAN+rVV10 released this share of a whole cycle's measured heat, which includes the film's condensation: 72% for Al₂O₃.", "In 97 random steps of this kind, searched with one potential, a second search with twice the tries found a path more than 0.1 eV lower, or one with no barrier, in 16, where barriers averaged 0.9 eV. Three slower ones hadn't ended, and neither search can find a mechanism that wasn't among its routes.", "On our structures, mostly of non-metals, VASP's single points repeated 133 of r²SCAN+rVV10's barriers to 0.008 eV on average (1% of their mean size), and 159 reaction energies to 0.012 eV (1%). A finer k-mesh moved such values by under 0.01 eV on average (under 1%), and by 0.17 eV at most.", "Energies are electronic ones, extrapolated to no smearing, with no zero-point, thermal or entropy terms and no spin–orbit coupling. They hold for this slab and coverage, and the slab's size wasn't varied for this case."], "doubts": ["Some of these results are doubtful; see the notes after them."], "reacting_bonds": {"site_and_mechanism": "at the grafted Ti, with the molecule's hydrogen going straight to the NMe₂", "bonds_to_form": ["H137–N119", "Ti108–O136"], "bonds_to_break": ["O136–H137"], "bonds_free_to_break_or_stay": ["Ti108–N119"]}, "outcome": "Two saddles were found on the path. The path's largest rise is from the path's end to the products apart.", "values": [{"quantity": "barrier", "definition": "The energy of saddle 1 less that of the adsorbed complex. It's the path's largest rise from a minimum to a later saddle. The path itself starts 0.10 eV above the latter, and no barrier between those two was calculated. In rev-vdW-DF2 and RPBE, another of the path's saddles or minima gives a larger value, which is the one given.", "eV": {"r²SCAN+rVV10": 0.17, "HSE06-D3(BJ)": 0.15, "rev-vdW-DF2": 0.09, "RPBE": 0.18, "ωB97M-V": 0.26}, "agreement": "The slab's 4 methods with dispersion span 0.17 eV, or 100% of r²SCAN+rVV10's value.", "zero_point_term_to_add_eV": {"r²SCAN+rVV10": -0.1}}, {"quantity": "saddle's energy from the gas", "definition": "The energy of saddle 1 less that of the reactants apart. It's negative where the saddle lies below the gas's level. In RPBE, another of the path's saddles or minima gives a larger value, which is the one given.", "eV": {"r²SCAN+rVV10": -0.57, "HSE06-D3(BJ)": -0.48, "rev-vdW-DF2": -0.5, "RPBE": 0.05, "ωB97M-V": -0.42}, "agreement": "The slab's 4 methods with dispersion agree on the sign, and span 0.15 eV, or 26% of r²SCAN+rVV10's value. RPBE, without dispersion, has the opposite sign to r²SCAN+rVV10.", "zero_point_term_to_add_eV": {"r²SCAN+rVV10": 0.0}}, {"quantity": "reverse barrier", "definition": "The energy of saddle 1 less that of the path's end. It's the largest such rise on the way back from the path's end. In HSE06-D3(BJ) and RPBE, another of the path's saddles or minima gives a larger value, which is the one given.", "eV": {"r²SCAN+rVV10": 0.28, "HSE06-D3(BJ)": 0.15, "rev-vdW-DF2": 0.13, "RPBE": 0.09, "ωB97M-V": 0.39}, "agreement": "The slab's 4 methods with dispersion span 0.26 eV, or 93% of r²SCAN+rVV10's value.", "zero_point_term_to_add_eV": {"r²SCAN+rVV10": -0.19}}, {"quantity": "largest rise", "definition": "Each method's own largest rise from one state to a later one, between the reactants and the products, among the states that it calculated. In r²SCAN+rVV10 it's from the path's end to the products apart.", "eV": {"r²SCAN+rVV10": 0.23, "HSE06-D3(BJ)": 0.2, "rev-vdW-DF2": 0.14, "RPBE": 0.18, "ωB97M-V": 0.26}, "agreement": "The slab's 4 methods with dispersion span 0.12 eV, or 52% of r²SCAN+rVV10's value.", "zero_point_term_to_add_eV": {"r²SCAN+rVV10": -0.08}}, {"quantity": "adsorption energy", "definition": "The energy of the adsorbed complex less that of the reactants apart. It's negative where the gas binds, before it reacts. Only places near the reacting sites were searched.", "eV": {"r²SCAN+rVV10": -0.74, "HSE06-D3(BJ)": -0.63, "rev-vdW-DF2": -0.57, "RPBE": -0.03, "ωB97M-V": -0.68}, "agreement": "The slab's 4 methods with dispersion agree on the sign, and span 0.17 eV, or 23% of r²SCAN+rVV10's value.", "zero_point_term_to_add_eV": {"r²SCAN+rVV10": 0.1}}, {"quantity": "reaction energy", "definition": "The energy of the products apart less that of the reactants apart. It's negative where the step releases energy. The surface after was relaxed from this path's end, and may not be in its lowest form.", "eV": {"r²SCAN+rVV10": -0.61, "HSE06-D3(BJ)": -0.43, "rev-vdW-DF2": -0.5, "RPBE": -0.89, "ωB97M-V": -0.59}, "agreement": "The slab's 4 methods with dispersion agree on the sign, and span 0.18 eV, or 30% of r²SCAN+rVV10's value. RPBE, without dispersion, has the same sign as r²SCAN+rVV10.", "zero_point_term_to_add_eV": {"r²SCAN+rVV10": 0.1}}, {"quantity": "reaction energy to the lowest product found", "definition": "The same equation's energy, to the lowest product of a separate search over sites and conformers, which a learned potential proposed and DFT relaxed. No path to that product was calculated. This case's series take this value. Its route or site, before it relaxed: at the grafted Ti, with the molecule's proton passed on by an OH bonded to three La. In it O90 is bonded to H137, La78, La73 and La81; Ti108 is bonded to O93, O136, N119, N110 and O100; O136 is bonded to H138 and Ti108; H137 is bonded to O90.", "eV": {"r²SCAN+rVV10": -0.73, "HSE06-D3(BJ)": -0.62, "rev-vdW-DF2": -0.69, "RPBE": -1.2, "ωB97M-V": -0.71}, "agreement": "The slab's 4 methods with dispersion agree on the sign, and span 0.11 eV, or 15% of r²SCAN+rVV10's value. RPBE, without dispersion, has the same sign as r²SCAN+rVV10."}, {"quantity": "reaction energy before anything leaves", "definition": "The energy of the path's end less that of the reactants apart.", "eV": {"r²SCAN+rVV10": -0.85, "HSE06-D3(BJ)": -0.61, "rev-vdW-DF2": -0.64, "RPBE": -0.01, "ωB97M-V": -0.81}, "agreement": "The slab's 4 methods with dispersion agree on the sign, and span 0.24 eV, or 28% of r²SCAN+rVV10's value.", "zero_point_term_to_add_eV": {"r²SCAN+rVV10": 0.19}}, {"quantity": "desorption energy of what leaves", "definition": "The energy of the products apart less that of the path's end. It includes the surface's relaxation afterwards, and no barrier to it was searched for.", "eV": {"r²SCAN+rVV10": 0.23, "HSE06-D3(BJ)": 0.18, "rev-vdW-DF2": 0.14, "RPBE": -0.88, "ωB97M-V": 0.22}, "agreement": "The slab's 4 methods with dispersion agree on the sign, and span 0.09 eV, or 39% of r²SCAN+rVV10's value. RPBE, without dispersion, has the opposite sign to r²SCAN+rVV10.", "zero_point_term_to_add_eV": {"r²SCAN+rVV10": -0.08}}], "rate_constants": {"about": "log₁₀ of rates in s⁻¹ over one saddle at one site, by harmonic transition-state theory. Each takes its method's energies, and r²SCAN+rVV10's quantum vibrations of the atoms that the zero-point terms cover, with those under 50 cm⁻¹ raised to that. The spread is that of the methods with dispersion. It isn't the whole error, since tunnelling, other paths, anharmonic motion and the other atoms' entropy are left out. None is given where a barrier is too low for the theory, or from a molecule that the method binds by under 3kT. They haven't been checked against measurements, and aren't rates of growth or etching.", "tables": [{"of": "From the adsorbed complex over saddle 1. The molecule can desorb instead, so this doesn't rank gases by how readily they react. In RPBE another saddle or minimum gives a larger rise, so there the step is probably slower.", "rates": [{"celsius": 100, "log10_per_second": {"r²SCAN+rVV10": 12.0, "HSE06-D3(BJ)": null, "rev-vdW-DF2": null, "RPBE": null, "ωB97M-V": 10.7}}, {"celsius": 200, "log10_per_second": {"r²SCAN+rVV10": null, "HSE06-D3(BJ)": null, "rev-vdW-DF2": null, "RPBE": null, "ωB97M-V": 11.2}}, {"celsius": 300, "log10_per_second": {"r²SCAN+rVV10": null, "HSE06-D3(BJ)": null, "rev-vdW-DF2": null, "RPBE": null, "ωB97M-V": 11.6}}, {"celsius": 400, "log10_per_second": {"r²SCAN+rVV10": null, "HSE06-D3(BJ)": null, "rev-vdW-DF2": null, "RPBE": null, "ωB97M-V": 11.8}}]}, {"of": "Backwards from the path's end over saddle 1. The molecule can desorb instead, so this doesn't rank gases by how readily they react. In RPBE another saddle or minimum gives a larger rise, so there the step is probably slower.", "rates": [{"celsius": 100, "log10_per_second": {"r²SCAN+rVV10": 11.7, "HSE06-D3(BJ)": null, "rev-vdW-DF2": null, "RPBE": null, "ωB97M-V": 10.3}}, {"celsius": 200, "log10_per_second": {"r²SCAN+rVV10": 12.1, "HSE06-D3(BJ)": null, "rev-vdW-DF2": null, "RPBE": null, "ωB97M-V": 10.9}}]}]}, "notes": ["Where two minima follow each other on the path, the saddle between them wasn't located. They can differ in conformation or in bonding."], "states": {"about": "All of these are r²SCAN+rVV10's, unless a key names another method. An atom's number is its place in the cell, and a bonded neighbour is any atom within about 1.3 times the sum of the covalent radii, which at a saddle can be a mere contact. Energies count from the surface before the step, with any arriving gas far away. An imaginary wavenumber is from DFT's curvature along a direction that the optimiser's model gave, so its size is a lower limit. Stiff vibrations are the harmonic ones above 1300 cm⁻¹, of the atoms around the reacting bonds alone. A slab's gap and edges are those of the whole thin slab at its k-points, surface states and underside included, so they aren't the material's own. Where a molecule has no bound empty level, its LUMO is a state of its box. The dipole is the whole cell's, and is positive where its positive end is on top.", "in_order": [{"state": "the surface before the step", "is": "a minimum", "lengths_Å": {"Ti108–N119": 1.96}, "bonded_neighbours_Å": {"Ti108": "O93 1.79, O100 2.12, N119 1.96, N110 1.98, N128 2.05", "N119": "C118 1.43, C120 1.45, Ti108 1.96"}, "bader_charges_e": {"Ti108": 2.17, "N119": -1.18}, "gap_eV": {"r²SCAN+rVV10": 2.93, "HSE06-D3(BJ)": 3.79}, "band_edges_from_the_vacuum_eV": {"r²SCAN+rVV10": {"highest_filled": -4.34, "lowest_empty": -1.41}, "HSE06-D3(BJ)": {"highest_filled": -4.91, "lowest_empty": -1.13}}, "dipole_e_Å": 0.35}, {"state": "the arriving gas", "is": "a molecule of H₂O", "lengths_Å": {"O136–H137": 0.96}, "stiff_vibrations_per_cm": [1642, 3811, 3913], "bonded_neighbours_Å": {"O136": "H137 0.96, H138 0.96", "H137": "O136 0.96"}, "bader_charges_e": {"O136": -1.13, "H137": 0.57}, "homo_lumo_gap_eV": {"r²SCAN+rVV10": 7.22, "HSE06-D3(BJ)": 7.97}}, {"state": "the adsorbed complex", "is": "a minimum off the path, the lowest that was found with the gas whole, which may lie at another site", "energy_eV": -0.74, "lengths_Å": {"O136–H137": 1.04, "O136–La81": 2.82, "H137–N119": 1.64}, "bonded_neighbours_Å": {"La81": "O82 2.31, O72 2.42, O86 2.46, O67 2.46, O90 2.56, O101 2.78, O136 2.82", "N119": "C118 1.45, C120 1.45, Ti108 2.07", "O136": "H138 0.96, H137 1.04, La81 2.82", "H137": "O136 1.04"}, "bader_charges_e": {"La81": 2.14, "N119": -1.19, "O136": -1.23, "H137": 0.61, "sum over the atoms from the gas": -0.06}, "gap_eV": {"r²SCAN+rVV10": 2.91, "HSE06-D3(BJ)": 4.0}, "dipole_e_Å": 0.49, "other_bonds_since_the_reactants": "La81–O136 formed"}, {"state": "the path's start", "is": "a minimum", "energy_eV": -0.63, "lengths_Å": {"H137–N119": 1.72, "Ti108–O136": 3.74, "O136–H137": 1.01, "Ti108–N119": 2.04}}, {"state": "saddle 1", "is": "a saddle", "energy_eV": -0.57, "lengths_Å": {"H137–N119": 1.33, "Ti108–O136": 3.71, "O136–H137": 1.19, "Ti108–N119": 2.13}, "angles_deg": {"O136–H137–N119": 171, "Ti108–N119–H137": 105, "H137–O136–Ti108": 33, "N119–Ti108–O136": 41}, "imaginary_wavenumber_per_cm": 581, "bonded_neighbours_Å": {"Ti108": "O93 1.76, O100 2.07, N110 1.98, N128 1.99, N119 2.13", "N119": "H137 1.33, C118 1.46, C120 1.46, Ti108 2.13", "O136": "H138 0.96, H137 1.19", "H137": "O136 1.19, N119 1.33"}, "bader_charges_e": {"Ti108": 2.19, "N119": -1.17, "O136": -1.23, "H137": 0.56}, "gap_eV": {"r²SCAN+rVV10": 2.97, "HSE06-D3(BJ)": 4.09}, "dipole_e_Å": 0.49}, {"state": "intermediate 1", "is": "a minimum", "energy_eV": -0.71, "lengths_Å": {"H137–N119": 1.06, "Ti108–O136": 3.96, "O136–H137": 1.65, "Ti108–N119": 2.25}}, {"state": "intermediate 2", "is": "a minimum", "energy_eV": -0.76, "lengths_Å": {"H137–N119": 1.04, "Ti108–O136": 3.37, "O136–H137": 1.81, "Ti108–N119": 2.26}, "bonded_neighbours_Å": {"Ti108": "O93 1.75, O100 1.98, N128 1.95, N110 2.01, N119 2.26", "N119": "H137 1.04, C120 1.46, C118 1.46, Ti108 2.26", "O136": "H138 0.96, La74 2.51", "H137": "N119 1.04"}, "bader_charges_e": {"Ti108": 2.18, "N119": -1.14, "O136": -1.27, "H137": 0.46}, "gap_eV": {"r²SCAN+rVV10": 3.05, "HSE06-D3(BJ)": 4.19}, "dipole_e_Å": 0.68, "other_bonds_since_the_reactants": "La74–O136 formed, and O68–La74 parted"}, {"state": "saddle 2", "is": "a saddle", "energy_eV": -0.7, "lengths_Å": {"H137–N119": 1.03, "Ti108–O136": 2.79, "O136–H137": 1.83, "Ti108–N119": 2.27}, "angles_deg": {"O136–H137–N119": 141, "Ti108–N119–H137": 89, "H137–O136–Ti108": 61, "N119–Ti108–O136": 64}, "imaginary_wavenumber_per_cm": 64, "bonded_neighbours_Å": {"Ti108": "O93 1.77, O100 2.00, N128 1.96, N110 2.04, N119 2.27", "N119": "H137 1.03, C120 1.46, C118 1.46, Ti108 2.27", "O136": "H138 0.96, La74 2.50", "H137": "N119 1.03"}, "bader_charges_e": {"Ti108": 2.2, "N119": -1.14, "O136": -1.26, "H137": 0.45}, "gap_eV": {"r²SCAN+rVV10": 2.81, "HSE06-D3(BJ)": 3.92}, "dipole_e_Å": 0.7, "other_bonds_since_the_reactants": "La74–O136 formed"}, {"state": "the path's end", "is": "a minimum", "energy_eV": -0.85, "lengths_Å": {"H137–N119": 1.02, "Ti108–O136": 2.15, "O136–H137": 2.09, "Ti108–N119": 2.33}, "bonded_neighbours_Å": {"Ti108": "O93 1.79, O100 2.04, O136 2.15, N128 2.01, N110 2.08, N119 2.33", "N119": "H137 1.02, C120 1.46, C118 1.47, Ti108 2.33", "O136": "H138 0.96, Ti108 2.15, La74 2.55", "H137": "N119 1.02"}, "bader_charges_e": {"Ti108": 2.23, "N119": -1.09, "O136": -1.26, "H137": 0.4}, "gap_eV": {"r²SCAN+rVV10": 2.73, "HSE06-D3(BJ)": 3.8}, "dipole_e_Å": 0.69, "other_bonds_since_the_reactants": "La74–O136 formed"}, {"state": "the surface after the step", "is": "a minimum", "lengths_Å": {"Ti108–O136": 1.97}, "stiff_vibrations_per_cm": [3796, 3814], "bonded_neighbours_Å": {"Ti108": "O93 1.82, O136 1.97, O100 2.03, N128 1.93, N110 2.02", "O136": "H138 0.96, Ti108 1.97, La74 2.76"}, "bader_charges_e": {"Ti108": 2.21, "O136": -1.24}, "gap_eV": {"r²SCAN+rVV10": 3.2, "HSE06-D3(BJ)": 4.03}, "band_edges_from_the_vacuum_eV": {"r²SCAN+rVV10": {"highest_filled": -4.49, "lowest_empty": -1.29}, "HSE06-D3(BJ)": {"highest_filled": -5.09, "lowest_empty": -1.06}}, "dipole_e_Å": 0.49, "other_bonds_since_the_reactants": "La74–O136 formed"}, {"state": "the leaving gas", "is": "a molecule of C₂H₇N", "lengths_Å": {"H137–N119": 1.01}, "bonded_neighbours_Å": {"N119": "H137 1.01, C120 1.45, C118 1.45", "H137": "N119 1.01"}, "bader_charges_e": {"N119": -1.03, "H137": 0.34}, "homo_lumo_gap_eV": {"r²SCAN+rVV10": 5.15, "HSE06-D3(BJ)": 5.6}}]}, "structures": {"about": "Positions in Å of the reacting groups and the atoms that hold them, with the vacuum along +z. The slab is periodic in its plane, so two bonded atoms may be printed a cell apart. The minima and saddles are r²SCAN+rVV10's.", "the path's start": "La74 2.08 8.00 15.98; O93 1.35 9.92 17.52; O100 -1.27 9.66 17.62; Ti108 0.31 9.93 18.96; N110 -0.18 8.24 19.87; C118 2.94 11.30 19.87; N119 1.89 10.35 20.19; C120 1.66 10.35 21.62; H121 3.14 11.27 18.79; H122 3.88 11.07 20.39; H123 2.68 12.33 20.15; H124 0.84 9.67 21.87; H125 2.55 10.02 22.17; H126 1.39 11.34 22.00; N128 -0.68 11.65 19.40; O136 3.72 8.46 19.46; H137 2.96 9.07 19.74; H138 4.36 8.51 20.18", "saddle 1": "La74 2.08 7.99 15.99; O93 1.33 9.93 17.53; O100 -1.29 9.66 17.65; Ti108 0.30 9.90 18.96; N110 -0.14 8.17 19.83; C118 2.90 11.30 19.84; N119 2.04 10.16 20.16; C120 1.82 10.13 21.60; H121 3.10 11.30 18.76; H122 3.87 11.22 20.35; H123 2.45 12.26 20.12; H124 1.17 9.30 21.87; H125 2.76 10.04 22.15; H126 1.33 11.06 21.94; N128 -0.55 11.58 19.58; O136 3.70 8.47 19.33; H137 2.87 9.20 19.77; H138 4.39 8.40 19.99", "saddle 2": "La74 2.04 7.96 16.13; O93 1.35 10.21 17.53; O100 -1.23 9.66 17.61; Ti108 0.30 9.84 18.90; N110 -0.40 8.26 19.98; C118 3.17 10.90 19.98; N119 2.06 10.02 20.33; C120 1.71 10.13 21.74; H121 3.39 10.80 18.92; H122 4.07 10.67 20.56; H123 2.89 11.94 20.19; H124 0.88 9.47 21.97; H125 2.56 9.89 22.39; H126 1.40 11.16 21.95; N128 -0.42 11.50 19.63; O136 2.31 7.93 18.61; H137 2.35 9.06 20.05; H138 2.00 7.07 18.92", "the path's end": "La74 2.13 7.97 16.01; O93 1.58 10.35 17.42; O100 -0.98 9.60 17.61; Ti108 0.65 9.74 18.82; N110 -0.27 8.29 20.01; C118 3.47 10.85 20.16; N119 2.29 10.04 20.46; C120 1.79 10.30 21.81; H121 3.82 10.64 19.15; H122 4.29 10.66 20.87; H123 3.21 11.91 20.23; H124 0.91 9.68 21.99; H125 2.55 10.10 22.58; H126 1.48 11.34 21.88; N128 -0.11 11.45 19.55; O136 2.08 8.16 18.55; H137 2.57 9.07 20.37; H138 1.75 7.31 18.88"}, "notes_on_the_results": {"doubts": ["In the adsorbed complex, from which the barrier counts, the gas is bonded to La81 and not to the reacting site. It binds there by 0.74 eV in r²SCAN+rVV10, so much of that value may be its release, and not the reaction's own barrier."]}, "run_times": ["search for the lowest product with the learned potential PET-MAD and D3(BJ), 2 runs (138 to 145 atoms): 574 to 694 s each on 16 vCPUs (AMD EPYC).", "first guesses at the step's saddles with the learned potential PET-MAD and D3(BJ), 2 runs (138 to 145 atoms): 945 to 1,269 s each on 16 vCPUs (AMD EPYC).", "relaxations with a learned potential, and not DFT, 3 runs (128 to 138 atoms): 39 to 61 s each on one shared H100.", "checks of the proposed structures with the learned potential PET-MAD and D3(BJ), 3 runs (138 to 145 atoms): 84 to 526 s each on 8 vCPUs (AMD EPYC).", "r²SCAN+rVV10 relaxation in our DFT code, with the learned potential PET-MAD choosing the steps, 16 runs (108 to 138 atoms): 58 to 404 s each on 16 vCPUs (AMD EPYC, Intel Xeon).", "r²SCAN+rVV10 single point in our DFT code, with a search for lower electronic states, 22 runs (108 to 138 atoms): 65 to 344 s each on 16 vCPUs (AMD EPYC, AMD EPYC 9755, Intel Xeon).", "r²SCAN+rVV10 relaxation of a molecule in our DFT code, with the learned potential PET-MAD choosing the steps (37 atoms): 52 s on 16 vCPUs (AMD EPYC).", "r²SCAN+rVV10 single point of a molecule in our DFT code, with a search for lower electronic states (37 atoms): 44 s on 16 vCPUs (AMD EPYC).", "search for the step's paths with the learned potential PET-MAD and D3(BJ) (138 atoms): 8,915 s on 16 vCPUs (AMD EPYC).", "searches for saddles and their ends with a learned potential, and not DFT, 3 runs (138 atoms): 25 to 612 s each on one shared H100.", "turning groups about their bonds, with no energies: 4 s on 4 vCPUs (AMD EPYC).", "r²SCAN+rVV10 relaxation of a molecule in our DFT code, with the learned potential PET-MAD choosing the steps, 3 runs (3 to 10 atoms): 12 to 49 s each on 8 vCPUs (AMD EPYC, Intel Xeon).", "r²SCAN+rVV10 single point of a molecule in our DFT code, with a search for lower electronic states, 3 runs (3 to 10 atoms): 15 to 45 s each on 8 vCPUs (AMD EPYC, Intel Xeon).", "r²SCAN+rVV10 search for saddles and their ends in our DFT code, with the learned potential PET-MAD choosing the steps (138 atoms): 1,284 s on 16 vCPUs (AMD EPYC).", "rev-vdW-DF2 single point in our DFT code, with a search for lower electronic states, 2 runs (128 to 135 atoms): 71 to 94 s each on 16 vCPUs (AMD EPYC).", "RPBE single point in our DFT code, with a search for lower electronic states, 2 runs (128 to 135 atoms): 74 to 256 s each on 16 vCPUs (AMD EPYC, Intel Xeon).", "HSE06-D3(BJ) single point in our DFT code, with a search for lower electronic states, 2 runs (128 to 135 atoms): 19 to 21 s each on one H100.", "ωB97M-V single point in our DFT code, with a search for lower electronic states, 2 runs (128 to 135 atoms): 38 to 41 s each on one H100.", "rev-vdW-DF2 single point of a molecule in our DFT code, with a search for lower electronic states, 2 runs (3 to 10 atoms): 11 to 14 s each on 8 vCPUs (AMD EPYC).", "RPBE single point of a molecule in our DFT code, with a search for lower electronic states, 2 runs (3 to 10 atoms): 6 to 8 s each on 8 vCPUs (AMD EPYC).", "HSE06-D3(BJ) single point of a molecule in our DFT code, with a search for lower electronic states, 2 runs (3 to 10 atoms): 12 to 16 s each on 8 vCPUs (AMD EPYC).", "ωB97M-V single point of a molecule in our DFT code, with a search for lower electronic states, 2 runs (3 to 10 atoms): 34 to 38 s each on 8 vCPUs (AMD EPYC).", "rev-vdW-DF2 single points on 6 structures in our DFT code, with a search for lower electronic states (138 atoms): 1,033 s on 16 vCPUs (Intel Xeon).", "RPBE single points on 6 structures in our DFT code, with a search for lower electronic states (138 atoms): 630 s on 16 vCPUs (Intel Xeon).", "HSE06-D3(BJ) single points on 6 structures in our DFT code, with a search for lower electronic states (138 atoms): 92 s on one H100.", "ωB97M-V single points on 6 structures in our DFT code, with a search for lower electronic states (138 atoms): 251 s on one H100.", "r²SCAN+rVV10 force constants by finite differences in our DFT code, 7 runs (128 to 138 atoms): 1,033 to 3,256 s each on 16 vCPUs (AMD EPYC, AMD EPYC 9755, Intel Xeon, Intel Xeon Platinum 8488C).", "r²SCAN+rVV10 force constants by finite differences in our DFT code, 2 runs (3 to 10 atoms): 35 to 387 s each on 8 vCPUs (AMD EPYC, AMD EPYC 9755)."]}